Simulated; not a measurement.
{"title": "Selective deposition: Ru(EtCp)₂ [bis(ethylcyclopentadienyl)ruthenium] on a layer of the inhibitor Et₂S [diethyl sulfide] on bare TiN(100)", "layer": {"each_molecule_binds_by": "Et₂S → C₂H₅S* + C₂H₅*", "molecules_in_the_full_cell": 4, "molecules_per_nm2": 2.2, "note": "The layer is taken as given here, whether or not it would form and last at a process's temperature."}, "notation": "A star marks what is bound to the surface, and an inhibitor's group is written as its formula in square brackets.", "series": [{"series": "Selective deposition: Ru(EtCp)₂ [bis(ethylcyclopentadienyl)ruthenium] on a layer of Et₂S [diethyl sulfide] on each surface", "what_changes": "the surface"}, {"series": "Selective deposition: each precursor on a layer of Et₂S [diethyl sulfide] on bare TiN(100)", "what_changes": "the precursor"}, {"series": "Selective deposition: Ru(EtCp)₂ [bis(ethylcyclopentadienyl)ruthenium] on a layer of each inhibitor on bare TiN(100)", "what_changes": "the inhibitor"}], "method": {"slab": "The slab was cut from the bulk crystal, with 4 atomic layers. The lowest 2 are held at the bulk's places. Its pattern was then repeated in a wider cell. Learned potentials proposed the layer's packing. For this record DFT relaxed all but the 80 held atoms of the slab's 220 (Ti₈₀C₁₆H₄₀N₈₀S₄), in a periodic cell of 13.36 by 13.36 Å at 90° (1.78 nm²) that is 30 Å high. Those atoms and that height are the full layer's.", "dft": "Plane-wave PAW DFT, with a cutoff of 510 eV (around which the plane waves fade out), a 2×2 mesh of k-points shifted from Γ by 0.5 and 0.5 of a step, Gaussian smearing of 0.2 eV and a dipole correction. Each gas is one molecule in a box, at the same cutoff. Structures were converged on r²SCAN+rVV10's own forces, to 0.05 eV/Å, or at worst 0.1, unless a doubt says otherwise, by our optimiser, in which a learned potential only chooses the next point. Each energy is then a single point with a search for lower electronic states, magnetic ones included. The values in optB88-vdW and rev-vdW-DF2 are such single points on r²SCAN+rVV10's structures, and not those methods' own minima or saddles.", "search": "The structures were proposed by the potential PET-MAD (PET-MAD-S 1.6, learned from r²SCAN without spin), with D3(BJ) added. For binding, the whole precursor was dropped on the layer from up to 40 starts, and the lowest were briefly annealed with the layer. A reaction's own start counts as bound too, unless the potential's way in to it has a hump that would hinder it. A lower start behind such a hump is noted, or listed as a reaction if it binds by over 1.8 eV. Each search's energies count from the lowest, in DFT, of a few forms of the layer alone, among them any lower one that it had itself made. These reactions were searched, unless a note says otherwise: the sort that is fastest on the clean face and up to two others, at the roomiest places that the layer leaves, and the likeliest of a few sorts of attack on the inhibitor. For each, the precursor was lowered into the layer from up to 40 starts, held with its bonds half made, and annealed. The lowest structures were climbed to saddles, or scanned along those bonds. Where the top was low, the precursor was also drawn back out by stages, to look for a higher point on its way in. DFT then converged the best path's top and its products, but didn't follow the path between them. A saddle has a negative curvature in DFT along the reacting bonds, and may have soft unstable motions besides. Where none was reached, the top is a structure that springs held, without the springs' energy, which can lie above or below the true saddle. Where the way in has a top too, the values are for the one whose free energy at 500 K is estimated to be higher, and each rate takes whichever is higher by its own method and temperature. A second learned potential also annealed some of the best structures, and its structure is used where DFT found that clearly lower. Where that had lowered a saddle much, its products were also relaxed from there, and are given if they're clearly lower. A lower pose or path, or another reaction altogether, may exist.", "warnings": "The optimiser's points go through the program's interface for dynamics, which can warn of a trajectory's energy whenever the search jumps to an unrelated structure. A real change of electronic state at a given structure shows against its single point, and is then listed as a doubt.", "states": "All of these are r²SCAN+rVV10's, unless a key names another method. An atom's number is its place in the cell, and a bonded neighbour is any atom within about 1.3 times the sum of the covalent radii, which at a saddle can be a mere contact. Energies count from the surface before the step, with any arriving gas far away. The dipole is the whole cell's, and is positive where its positive end is on top. The room above a site is the mean distance to the inhibitors' nearest heavy atom from points 1.5, 3 and 4.5 Å above it, each counted up to 6 Å. Positions are those of the precursor and the atoms that hold it, with the vacuum along +z.", "rates": "Rates are by transition-state theory, from each named method's energies on r²SCAN+rVV10's structures, with a value for each temperature. The spread is the range of the methods' logarithms. rev-vdW-DF2 and optB88-vdW are close kin, so their agreement shows little. Gases are ideal, with their translation, rigid rotation, symmetry number and spin. Estimated vibrations come from a rule of ours, which turns a gas's rigid motions into soft vibrations and is fitted to calculated ones, so their prefactors are only typical ones. On 919 calculated states, most of them outside that fit, it misses the free energy's thermal part by 12% on average (about 13-fold in a rate at 280 °C), and by far more with bulky ligands, so it's shifted to match a like calculated state where there is one. For a bulky precursor that is bonded or reacting on an insulator's layer, that shift instead comes from fits of ours to how tightly its structure is held, made on about 4,000 calculated states. With each face left out in turn, they miss those states' thermal part by 5% on average (about threefold in a rate at 250 °C). They're less sure in the most crowded states, and at a top that is no saddle. On a conductor's layer the same fits are used, and are less sure, since they were made on insulators. They're corrected there by half of their mean miss on the clean face, for that precursor or else for others. Every site is taken to cover 0.2 nm², to match the calculated one, to ignore its neighbours and to trap each molecule that strikes it while it's empty. Desorption follows from that by detailed balance. “At once” marks a constant over kT/h, about 10¹³ s⁻¹, where this theory fails and no spread is given. A reaction's rate is how fast an unreacted site is converted for good, if that were its only reaction. A product can fall back until its by-product leaves, or until a further step uses it up, which is assumed to take a second. Only the time that a site spends unreacted is counted, so a rate can exceed that step's. The rate includes the wait for a molecule, so it can't exceed the collisions, and methods that all reach that limit may still differ on the barrier. Tunnelling, other conformers and a weakly bound molecule's free gliding are left out, so the spread isn't the whole error. These are single steps on an ideal face, and not rates of growth."}, "known_errors": ["This method's transition states missed our check against measurements: r²SCAN+rVV10 put 18 of 19, mostly of small molecules on silicon and metals, lower against the gas than experiments do, and was off by 0.38 eV on average (76% of their mean size, or 3.7 decades in a rate at 250 °C), and rev-vdW-DF2 by 0.30 eV (59%). A second check judged r²SCAN+rVV10's mean errors by pass marks that we fixed beforehand. Its measurements are mostly of small molecules, and its desorptions mostly of weakly bound ones, near 200 K. The 55 free-energy barriers to desorption from metals were 22% off, mostly too high, which passes, but is no better than guessing one value for all (rev-vdW-DF2 was 30% off, mostly too low, and misses). Without Au and Ag r²SCAN+rVV10's error is 32%, which would miss. The 31 on bare oxides and graphite were 18% off, which passes (rev-vdW-DF2 was 29% off, and misses). The 20 prefactors of desorption were 1.5 decades off, mostly too high, which only just passes, but is no better than guessing one value for all. The 16 free-energy barriers to a first reaction on metals were 26% off, mostly too low, which misses (rev-vdW-DF2 was 26% off, mostly too low, and misses). The 14 free-energy barriers to a layer's decomposition on metals were 51% off, mostly too high, which misses, and is no better than guessing one value for all (rev-vdW-DF2 was 50% off, and misses). The worst was four times too high, in a perfect layer that left its fragments no free site, and 3 more layers gave no value. The 10 chances that a precursor reacts at a collision were 4.2 decades off, too high in 8, which misses, and is no better than guessing one value for all (rev-vdW-DF2 was 4.0 decades off, too high in 8, and misses). About half of those references are our estimates from the dose that saturates a face, whereas the calculation is for its best site. The 12 chances that H₂ or CH₄ reacts at a collision with a metal were 1.6 decades off, too high in 12, which passes (rev-vdW-DF2 was 1.0 decades off, too high in 10, and passes). The 43 full layers' densities were 27% off, which misses. On metals the outcome was right for 42 of 43 molecules that react on heating, and 18 of 27 that leave whole, which misses. Another 5 of its slowest cases hadn't ended. No rate was checked for a precursor of Mo, Ru or Hf, on a native oxide, or for any precursor on a layer.", "The layer is one packing in a small periodic cell, on an ideal slab, and a missing molecule repeats in every cell. A real layer has a range of gaps, and boundaries and dirt, and can spread aside to make room. A co-reactant can also change it, as by hydrolysing a silane's remaining ligands. So these numbers don't say whether a real film grows. No barrier in a layer has been checked against a measurement.", "Forty cases on layers were searched again, from another seed and with twice the effort. In r²SCAN+rVV10, 76 bound states moved by 0.06 eV on average (5% of the binding), and three were lower by 0.2 to 0.9 eV. 126 reactions' tops moved by 0.15 eV (13% of their mean distance from the gas's level): 12 were lower by 0.2 to 1.3 eV, and 14 higher by 0.2 to 1.0. So the fastest rate at 250 °C moved over a hundredfold on 17 of 75 faces. Both searches share their potentials and their rules for sites, and can miss the same path.", "Outside the rates, energies are electronic ones, extrapolated to no smearing, with no zero-point, thermal or entropy terms and no spin–orbit coupling. They hold for this slab and coverage, and the slab's size wasn't varied for this case.", "These are calculated steps on ideal slabs, and no forecast of whether or where a film grows, even where the methods agree. A rule that we built on such steps called 22 of 50 published cases of selective deposition rightly (44%), where always saying “no selectivity” gets 25."], "on_the_full_layer": {"the_layer_alone": {"room_above_the_roomiest_site_Å": 3.0, "work_function_eV": 3.95, "dipole_e_Å": -1.41}, "binding": {"value": {"quantity": "adsorption energy of the whole precursor, which is negative where it binds", "eV": {"r²SCAN+rVV10": -0.82, "optB88-vdW": -1.08, "rev-vdW-DF2": -0.8}, "agreement": "The slab's 3 methods with dispersion agree on the sign, and span 0.28 eV, or 34% of r²SCAN+rVV10's value."}, "held_by": "no bond or hydrogen bond, going by distances", "shortest_distances_Å": {"its H to the face's Ti": 2.46}, "height_of_its_Ru_above_the_undisturbed_layer's_highest_heavy_atom_Å": 2.1, "bader_charge_of_the_bound_molecule_e": -0.01}, "reactions": [{"sort": "scission of one of its C–H bonds on the face's metal atoms", "equation": "Ru(EtCp)₂ → C₁₄H₁₇Ru* + H*, by C–H scission, on the face's metal atoms", "outcome": "Its products didn't keep their bonds as DFT relaxed them."}, {"sort": "an attack at the S that anchors the inhibitor, with a ligand going to the face's Ti", "equation": "[C₂H₅S]* + Ru(EtCp)₂ → EtCp* + [C₂H₅S]Ru(EtCp)", "outcome": "DFT converged a saddle. On the way in between the inhibitors, the potential found no hump that lay above both its own top of the reaction and a level 1.1 eV under the gas.", "doubts": ["Some of these results are doubtful; see the notes after them."], "values": [{"quantity": "energy of the saddle, from the layer and the gas apart", "eV": {"r²SCAN+rVV10": 0.78, "optB88-vdW": 0.51, "rev-vdW-DF2": 0.85}, "agreement": "The slab's 3 methods with dispersion agree on the sign, and span 0.34 eV, or 44% of r²SCAN+rVV10's value."}, {"quantity": "barrier, from the bound precursor to the saddle", "eV": {"r²SCAN+rVV10": 1.61, "optB88-vdW": 1.58, "rev-vdW-DF2": 1.65}, "agreement": "The slab's 3 methods with dispersion span 0.07 eV, or 4% of r²SCAN+rVV10's value."}, {"quantity": "reaction energy with all the products on the surface, from the layer and the gas apart", "eV": {"r²SCAN+rVV10": 0.75, "optB88-vdW": 0.5, "rev-vdW-DF2": 0.85}, "agreement": "The slab's 3 methods with dispersion agree on the sign, and span 0.35 eV, or 47% of r²SCAN+rVV10's value."}, {"quantity": "reaction energy with its last product in the gas, from the layer and the gas apart", "eV": {"r²SCAN+rVV10": 2.44, "optB88-vdW": 2.33, "rev-vdW-DF2": 2.45}, "agreement": "The slab's 3 methods with dispersion agree on the sign, and span 0.12 eV, or 5% of r²SCAN+rVV10's value."}], "states": [{"state": "the reaction's top", "energy_eV": 0.78, "lengths_Å": {"Ru221–S191": 2.74, "C222–Ti136": 2.32, "Ru221–C222": 2.83, "Ru221–C223": 2.7, "Ru221–C226": 2.32, "Ru221–C227": 2.15, "Ru221–C228": 2.29}, "height_of_its_Ru_above_the_undisturbed_layer's_highest_heavy_atom_Å": 0.3, "bonded_neighbours_Å": {"Ti136": "N154 2.08, N141 2.12, N142 2.13, N153 2.13, N116 2.14, H229 2.15, C222 2.32", "S191": "C192 1.82, Ru221 2.74, Ti135 2.83, Ti138 2.85", "Ru221": "8 C at 2.12 to 2.32, S191 2.74", "C222": "H229 1.10, C223 1.44, C228 1.46, Ti136 2.32", "C223": "C226 1.40, C222 1.44, C224 1.49", "C226": "H235 1.08, C223 1.40, C227 1.43, Ru221 2.32", "C227": "H236 1.08, C228 1.41, C226 1.43, Ru221 2.15", "C228": "H237 1.08, C227 1.41, C222 1.46, Ru221 2.29"}, "bader_charges_e": {"Ti136": 1.93, "S191": -0.52, "Ru221": 0.72, "C222": -0.26, "C223": -0.05, "C226": -0.12, "C227": -0.1, "C228": -0.11}, "work_function_eV": 3.39, "dipole_e_Å": -0.88}, {"state": "the products on the surface", "energy_eV": 0.75, "lengths_Å": {"Ru221–S191": 2.51, "C222–Ti136": 2.26, "Ru221–C222": 2.97, "Ru221–C223": 2.9, "Ru221–C226": 2.44, "Ru221–C227": 2.15, "Ru221–C228": 2.32}, "height_of_its_Ru_above_the_undisturbed_layer's_highest_heavy_atom_Å": 0.2, "bonded_neighbours_Å": {"Ti136": "N154 2.08, N142 2.12, N141 2.13, N153 2.13, N116 2.17, C222 2.26", "S191": "C192 1.82, Ru221 2.51, Ti138 2.90, Ti135 2.94", "Ru221": "8 C at 2.13 to 2.44, S191 2.51", "C222": "H229 1.10, C223 1.44, C228 1.48, Ti136 2.26", "C223": "C226 1.40, C222 1.44, C224 1.49", "C226": "H235 1.08, C223 1.40, C227 1.43, Ru221 2.44", "C227": "H236 1.08, C228 1.41, C226 1.43, Ru221 2.15", "C228": "H237 1.09, C227 1.41, C222 1.48, Ru221 2.32"}, "bader_charges_e": {"Ti136": 1.94, "S191": -0.5, "Ru221": 0.71, "C222": -0.28, "C223": -0.03, "C226": -0.11, "C227": -0.11, "C228": -0.11}, "work_function_eV": 3.39, "dipole_e_Å": -0.87}, {"state": "the surface without what leaves", "energy_eV": 2.44, "lengths_Å": {"C222–Ti136": 2.41}, "bonded_neighbours_Å": {"Ti136": "N141 2.14, N142 2.21, N153 2.21, N154 2.26, C226 2.33, C223 2.33, C222 2.41, C227 2.43, C228 2.50", "C222": "H229 1.08, C228 1.41, C223 1.43, Ti136 2.41", "C223": "C226 1.42, C222 1.43, C224 1.49, Ti136 2.33", "C226": "H235 1.08, C227 1.42, C223 1.42, Ti136 2.33", "C227": "H236 1.08, C228 1.40, C226 1.42, Ti136 2.43", "C228": "H237 1.08, C227 1.40, C222 1.41, Ti136 2.50"}, "bader_charges_e": {"Ti136": 1.88, "C222": -0.17, "C223": -0.14, "C226": -0.18, "C227": -0.14, "C228": -0.1}, "work_function_eV": 3.85, "dipole_e_Å": -1.33}], "positions_Å": {"the reaction's top": "N116 6.69 6.69 10.26; Ti135 4.01 5.30 12.32; Ti136 6.69 6.70 12.40; Ti138 5.33 2.71 12.34; N141 6.05 4.68 12.27; N142 8.70 6.01 12.33; N153 4.67 7.35 12.36; N154 7.34 8.68 12.33; S191 4.62 4.01 14.77; C192 3.09 3.22 15.37; Ru221 6.09 4.77 16.95; C222 6.59 6.41 14.70; C223 6.29 7.22 15.85; C224 5.33 8.36 15.88; C225 4.49 8.46 17.15; C226 7.13 6.85 16.91; C227 7.95 5.75 16.49; C228 7.47 5.36 15.22; H229 5.67 6.10 14.19; H230 5.93 9.28 15.78; H231 4.68 8.32 15.00; H232 3.87 7.57 17.27; H233 3.85 9.34 17.12; H234 5.13 8.54 18.03; H235 7.22 7.37 17.85; H236 8.81 5.36 17.00; H237 7.94 4.56 14.65; C238 6.74 4.33 18.92; C239 5.34 4.65 18.99; C240 4.71 5.73 19.81; C241 4.44 5.26 21.24; C242 4.65 3.69 18.20; C243 5.61 2.77 17.64; C244 6.90 3.17 18.09; H245 7.53 4.88 19.42; H246 5.37 6.60 19.83; H247 3.78 6.05 19.34; H248 3.76 4.40 21.24; H249 3.98 6.05 21.83; H250 5.36 4.95 21.73; H251 3.58 3.67 18.05; H252 5.40 1.93 17.00; H253 7.84 2.68 17.85"}, "notes_on_the_results": {"doubts": ["Its saddle wasn't followed down to the reactants and the products."]}}], "not_searched": ["The clean face's reaction Ru(EtCp)₂ → Ru(EtCp)* + EtCp* wasn't searched here.", "The clean face's reaction Ru(EtCp)₂ → C₁₄H₁₇Ru* + H*, by C–H scission, with the H going to the face's N wasn't searched here."], "rates": {"celsius": [150, 250, 350], "gas_pressure_Pa": 10, "log10_collisions_with_a_site_per_second": [4.2, 4.1, 4.1], "the_whole_molecule": {"vibrations": "estimated", "entropy_of_adsorption_J_per_mol_K_at_250_C_and_1_bar": -198, "desorption": {"log10_prefactor_per_second_at_250_C": 18.2, "arrhenius_activation_energy_eV_at_250_C": {"r²SCAN+rVV10": 0.71, "rev-vdW-DF2": 0.68, "optB88-vdW": 0.97}, "log10_rate_constant_per_second": {"r²SCAN+rVV10": [9.7, 11.4, 12.5], "rev-vdW-DF2": [10.1, 11.7, 12.7], "optB88-vdW": [6.7, 8.9, 10.4], "spread": [3.4, 2.8, 2.3]}}, "log10_share_of_sites_taken_if_it_did_not_react": {"r²SCAN+rVV10": [-5.6, -7.3, -8.4], "rev-vdW-DF2": [-5.9, -7.5, -8.6], "optB88-vdW": [-2.5, -4.8, -6.3], "spread": [3.4, 2.7, 2.3]}}, "reactions": [{"equation": "[C₂H₅S]* + Ru(EtCp)₂ → EtCp* + [C₂H₅S]Ru(EtCp), where the inhibitor's group is in square brackets", "note": "By r²SCAN+rVV10 at 150 °C its product mostly falls back, so its rate rests on the assumed further step, and would be higher if that is quicker.", "vibrations": "estimated", "over_its_transition_state_from_the_bound_molecule": {"log10_prefactor_per_second_at_250_C": 12.3, "arrhenius_activation_energy_eV_at_250_C": {"r²SCAN+rVV10": 1.54, "rev-vdW-DF2": 1.59, "optB88-vdW": 1.52}, "log10_rate_constant_per_second": {"r²SCAN+rVV10": [-6.1, -2.6, -0.2], "rev-vdW-DF2": [-6.6, -3.0, -0.5], "optB88-vdW": [-5.8, -2.3, 0.0], "spread": [0.8, 0.7, 0.5]}}, "log10_reverse_rate_constant_per_second": {"r²SCAN+rVV10": [12.7, 12.7, 12.7], "rev-vdW-DF2": [12.9, 12.9, 12.9], "optB88-vdW": [12.9, 12.9, 12.8], "spread": [0.2, 0.2, 0.2]}, "desorption_of_its_by_product": {"log10_prefactor_per_second_at_250_C": 18.2, "arrhenius_activation_energy_eV_at_250_C": {"r²SCAN+rVV10": 1.62, "rev-vdW-DF2": 1.53, "optB88-vdW": 1.77}, "log10_rate_constant_per_second": {"r²SCAN+rVV10": [-1.1, 2.6, 5.1], "rev-vdW-DF2": [-0.1, 3.4, 5.8], "optB88-vdW": [-2.9, 1.2, 3.9], "spread": [2.8, 2.2, 1.9]}}, "log10_rate_of_first_reaching_its_product_per_site_per_second": {"r²SCAN+rVV10": [-11.6, -9.8, -8.5], "rev-vdW-DF2": [-12.5, -10.5, -9.1], "optB88-vdW": [-8.3, -7.1, -6.3], "spread": [4.2, 3.4, 2.8]}, "log10_rate_per_site_per_second": {"r²SCAN+rVV10": [-24.3, -19.9, -16.2], "rev-vdW-DF2": [-25.1, -19.9, -16.2], "optB88-vdW": [-21.2, -18.8, -15.3], "spread": [3.9, 1.1, 0.9]}}]}}, "on_the_layer_with_one_molecule_missing": {"the_layer_alone": {"room_above_the_roomiest_site_Å": 3.5, "work_function_eV": 3.82, "dipole_e_Å": -1.28}, "binding": {"value": {"quantity": "adsorption energy of the whole precursor, which is negative where it binds", "eV": {"r²SCAN+rVV10": -1.18, "optB88-vdW": -1.34, "rev-vdW-DF2": -1.06}, "agreement": "The slab's 3 methods with dispersion agree on the sign, and span 0.28 eV, or 24% of r²SCAN+rVV10's value."}, "held_by": "no bond or hydrogen bond, going by distances", "shortest_distances_Å": {"its H to the face's Ti": 2.43}, "height_of_its_Ru_above_the_undisturbed_layer's_highest_heavy_atom_Å": 1.6, "bader_charge_of_the_bound_molecule_e": -0.01}, "reactions": [{"sort": "scission of one of its C–H bonds at the face's N", "equation": "Ru(EtCp)₂ → C₁₄H₁₇Ru* + H*, by C–H scission, with the H going to the face's N"}, {"sort": "an attack at the S that anchors the inhibitor, with a ligand going to the face's Ti", "equation": "[C₂H₅S]* + Ru(EtCp)₂ → EtCp* + [C₂H₅S]Ru(EtCp)", "outcome": "Its products lie above any top that was found, so it rises to them.", "values": [{"quantity": "reaction energy with its last product in the gas, from the layer and the gas apart", "eV": {"r²SCAN+rVV10": 2.38, "optB88-vdW": 2.31, "rev-vdW-DF2": 2.41}, "agreement": "The slab's 3 methods with dispersion agree on the sign, and span 0.10 eV, or 4% of r²SCAN+rVV10's value."}], "notes": ["rev-vdW-DF2's values are less sure, since the program warned of the reaction's top (density in vacuum)."], "states": [{"state": "the surface without what leaves", "energy_eV": 2.38, "lengths_Å": {"C207–Ti136": 2.35}, "bonded_neighbours_Å": {"Ti136": "N154 2.13, N142 2.13, N141 2.13, N153 2.13, N116 2.16, C207 2.35", "C207": "H214 1.09, C208 1.43, C213 1.45, Ti136 2.35", "C208": "C211 1.40, C207 1.43, C209 1.50", "C211": "H220 1.08, C208 1.40, C212 1.42", "C212": "H221 1.08, C213 1.39, C211 1.42", "C213": "H222 1.08, C212 1.39, C207 1.45"}, "bader_charges_e": {"Ti136": 1.93, "C207": -0.27, "C208": -0.08, "C211": -0.09, "C212": -0.04, "C213": -0.13}, "work_function_eV": 3.88, "dipole_e_Å": -1.35}], "notes_on_the_results": {"doubts": ["In the learned potential its products didn't keep the equation's bonds while they lay together on the surface, so only their energy apart is given."]}}], "not_searched": ["The clean face's reaction Ru(EtCp)₂ → Ru(EtCp)* + EtCp* wasn't searched here."], "rates": {"celsius": [150, 250, 350], "gas_pressure_Pa": 10, "log10_collisions_with_a_site_per_second": [4.2, 4.1, 4.1], "the_whole_molecule": {"vibrations": "estimated", "entropy_of_adsorption_J_per_mol_K_at_250_C_and_1_bar": -198, "desorption": {"log10_prefactor_per_second_at_250_C": 18.2, "arrhenius_activation_energy_eV_at_250_C": {"r²SCAN+rVV10": 1.07, "rev-vdW-DF2": 0.95, "optB88-vdW": 1.22}, "log10_rate_constant_per_second": {"r²SCAN+rVV10": [5.5, 8.0, 9.6], "rev-vdW-DF2": [7.0, 9.1, 10.6], "optB88-vdW": [3.6, 6.4, 8.3], "spread": [3.4, 2.7, 2.3]}}, "log10_share_of_sites_taken_if_it_did_not_react": {"r²SCAN+rVV10": [-1.4, -3.8, -5.5], "rev-vdW-DF2": [-2.8, -5.0, -6.5], "optB88-vdW": [-0.1, -2.3, -4.2], "spread": [2.7, 2.7, 2.3]}}, "reactions": [{"equation": "Ru(EtCp)₂ → C₁₄H₁₇Ru* + H*, by C–H scission, with the H going to the face's N"}, {"equation": "[C₂H₅S]* + Ru(EtCp)₂ → EtCp* + [C₂H₅S]Ru(EtCp), where the inhibitor's group is in square brackets", "note": "Its energy rises all the way to its products, with no transition state.", "vibrations": "estimated", "log10_rate_per_site_per_second_if_it_were_the_only_reaction": {"r²SCAN+rVV10": [-24.7, -19.3, -15.6], "rev-vdW-DF2": [-25.0, -19.6, -15.9], "optB88-vdW": [-24.5, -18.6, -15.1], "spread": [0.5, 1.0, 0.8]}}]}}, "run_times": ["annealing of the layer with the learned potential PET-MAD and D3(BJ), 2 runs (205 to 220 atoms): 971 to 1,581 s each on 16 vCPUs (AMD EPYC, Intel Xeon).", "search for the precursor's poses on the layer with the learned potential PET-MAD and D3(BJ), 2 runs (238 to 253 atoms): 1,104 to 2,316 s each on 16 vCPUs (AMD EPYC).", "search for the precursor's reaction in the layer with the learned potential PET-MAD and D3(BJ), 4 runs (238 to 253 atoms): 4,220 to 9,013 s each on 16 vCPUs (AMD EPYC, Intel Xeon).", "r²SCAN+rVV10 relaxation of a molecule in the DFT code, with the learned potential PET-MAD choosing the steps, 3 runs (25 to 33 atoms): 130 to 253 s each on 16 vCPUs (AMD EPYC, Intel Xeon).", "r²SCAN+rVV10 single point of a molecule in the DFT code, with a search for lower electronic states, 3 runs (25 to 33 atoms): 33 to 121 s each on 16 vCPUs (AMD EPYC, Intel Xeon).", "r²SCAN+rVV10 relaxation, with the learned potential PET-MAD choosing the steps, 5 runs (253 atoms): 218 to 655 s each on 32 vCPUs (AMD EPYC, Intel Xeon).", "anneals by molecular dynamics, and relaxations with a learned potential, and not DFT, 6 runs (238 to 253 atoms): 68 to 226 s each on one shared H100.", "r²SCAN+rVV10 relaxation, with the learned potential PET-MAD choosing the steps, 15 runs (205 to 238 atoms): 141 to 2,229 s each on 16 vCPUs (AMD EPYC, Intel Xeon).", "r²SCAN+rVV10 single point, with a search for lower electronic states, 8 runs (205 to 238 atoms): 1,215 to 2,808 s each on 16 vCPUs (AMD EPYC, Intel Xeon).", "r²SCAN+rVV10 single point, with a search for lower electronic states, 5 runs (228 to 253 atoms): 527 to 1,067 s each on 32 vCPUs (AMD EPYC, Intel Xeon).", "r²SCAN+rVV10 search for a saddle in the DFT code, with the learned potential PET-MAD choosing the steps, 2 runs (253 atoms): 2,352 to 2,453 s each on 32 vCPUs (AMD EPYC, Intel Xeon).", "r²SCAN+rVV10 relaxation of a molecule in the DFT code, with the learned potential PET-MAD choosing the steps (25 atoms): 99 s on 8 vCPUs (Intel Xeon).", "r²SCAN+rVV10 single point of a molecule in the DFT code, with a search for lower electronic states (25 atoms): 172 s on 8 vCPUs (Intel Xeon).", "rev-vdW-DF2 single point, with a search for lower electronic states, 9 runs (205 to 238 atoms): 338 to 938 s each on 16 vCPUs (AMD EPYC, Intel Xeon).", "optB88-vdW single point, with a search for lower electronic states, 9 runs (205 to 238 atoms): 567 to 2,073 s each on 16 vCPUs (AMD EPYC, Intel Xeon).", "rev-vdW-DF2 single point of a molecule in the DFT code, with a search for lower electronic states (33 atoms): 31 s on 16 vCPUs (Intel Xeon).", "optB88-vdW single point of a molecule in the DFT code, with a search for lower electronic states (33 atoms): 23 s on 16 vCPUs (AMD EPYC).", "rev-vdW-DF2 single point, with a search for lower electronic states, 3 runs (253 atoms): 203 to 357 s each on 32 vCPUs (AMD EPYC, Intel Xeon).", "optB88-vdW single point, with a search for lower electronic states, 3 runs (253 atoms): 308 to 381 s each on 32 vCPUs (AMD EPYC, Intel Xeon).", "rev-vdW-DF2 single point of a molecule in the DFT code, with a search for lower electronic states (25 atoms): 73 s on 8 vCPUs (Intel Xeon).", "optB88-vdW single point of a molecule in the DFT code, with a search for lower electronic states (25 atoms): 67 s on 8 vCPUs (Intel Xeon).", "r²SCAN+rVV10 search for a saddle in the DFT code, with the learned potential PET-MAD choosing the steps, 2 runs (238 atoms): 2,171 to 3,882 s each on 16 vCPUs (AMD EPYC, Intel Xeon).", "r²SCAN+rVV10 held relaxation, with the learned potential PET-MAD choosing the steps, 2 runs (238 atoms): 513 to 957 s each on 16 vCPUs (Intel Xeon).", "a run of the DFT code that needed more memory (228 atoms): 1,629 s on 16 vCPUs (Intel Xeon)."]}